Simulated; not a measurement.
{"material": "amorphous SiO₂/largely crystalline HfO₂ with an oxide layer of 50% Sn and 50% W, at 10.9×10¹⁴ cations/cm²", "family": "thinner and thicker dipole layers between amorphous silica and largely crystalline hafnia", "design": {"dopant": "W", "codopant": "Sn", "share": 50, "cations": 12}, "added_cations_1e14_per_cm2": {"Sn": 5.44, "W": 5.44}, "method": "Learned potentials made this structure. NEP89 quenched the two films, and PET-MAD relaxed them, and then, with every mass set to 25 u, melted the middle of the stack at 5000 K, held it at 3200 K for 4.5 ps, cooled it to 1400 K in 9 ps and then to 100 K, and relaxed it. r²SCAN at 500 eV (PAW, Γ point, dipole correction) then relaxed it for up to 12 steps, towards 0.12 eV/Å. Atoms tagged 0 stayed where the potentials put them, and those tagged 2 moved as one body. The undoped stacks' and crystalline oxides' values were calculated beforehand in the DFT code, with the same PAW files. A threshold shift is the vacuum step of a blank, which is the same stack with a layer of HfO₂, less this stack's. The blank's layer has as many cations as this one. What HSE06 adds to the blank is taken from a blank with eight. No cell was tested for whether bonds still join the silica to the hafnia.", "check_against_measurements": "At this dose the method failed its check. With La, Al and Y, mean shifts from the blank were 0.37 V off, where predicting no shift gives 0.29, though the three came out in the measured order. From the stack with no layer, which wasn't the check's zero, they were 0.20 V off. The measured values were interpolated or scaled from other doses, and the other elements and quantities are unchecked at this one. No measured shift was compared for Sn. No measured shift was compared for W.", "limits": "There is no silicon channel, gate metal or fixed charge, and the layer was put at the interface by hand. The potentials have no explicit long-range electrostatics. PET-MAD's energies favour large dipoles more than r²SCAN's do, so it probably exaggerates differences between layers. The slab's free faces can set its gap. The melt's height is fixed by an assumed volume for each oxide, which the added thickness mostly repeats.", "note": "This is one small glass. Its step scatters from glass to glass by 0.6 to 1.2 V, depending on the layer, so only the mean of many is a prediction. A state's shares are as the DFT code divides it among the atoms, and another division would give other shares.", "zero_of_the_shifts": "The blank only adds HfO₂ to HfO₂, which should shift nothing, yet its vacuum step lies 0.41 ± 0.05 V from that of the stack with no layer, for an unknown cause. So the zero of these shifts is unsure by about that much, and those from the blank were mostly more negative than the measured ones.", "threshold_shift_of_all_cells_V": {"mean": -0.424, "standard_error": 0.084, "cells": 115, "mean_from_the_stack_with_no_layer": -0.031}, "r2SCAN": {"vacuum_step_hafnia_less_silica_eV": -0.043, "slab_gap_eV": 1.85, "highest_filled_state_shares": {"Si": 0.0, "O": 0.93, "Hf": 0.07, "W": 0.0, "Sn": 0.0}, "lowest_empty_state_shares": {"Si": 0.0, "O": 0.35, "Hf": 0.03, "W": 0.6, "Sn": 0.02}, "threshold_shift_V": -1.386, "largest_force_left_eV_per_angstrom": 0.081, "dopants": {"Sn": {"effective_coordination_number": 5.28, "oxygen_bond_angstrom": 2.05, "share_of_its_oxygens_on_Si": 0.25, "share_of_its_oxygens_on_Hf": 0.38}, "W": {"effective_coordination_number": 5.0, "oxygen_bond_angstrom": 1.863, "share_of_its_oxygens_on_Si": 0.1, "share_of_its_oxygens_on_Hf": 0.52}}, "Si_O_Si_bridges": 42, "oxygens_on_one_Si": 11, "O_O_bonds": 0}, "structure_from_the_learned_potentials": {"cell_angstrom": [10.5, 10.5, 32.0], "elements": "Si Si O O O Si O Si Si O O Si O O Si O O O O O O Si O O Si Si Si Si O O O Si O O O O Si O Si O O O O O Si O O O Si O O Si O Si O O Si O O O Si O Si O O O O O Si O Si O O O O Hf O Hf O Hf O O Hf O Hf Hf O O Hf O O O Hf O Hf O Hf O O O Hf O Hf O Hf Hf O Hf O O O O O O O O O O O O Hf O O O O Hf Hf O O Hf O O O Hf Hf Hf O Hf O O Hf O O O W Sn O O O O W O Sn O O O O Sn O O O O O Sn O O O Sn W O O O O O O W Sn O O O O O W O O W", "tags": "011011000100011110110110101111011001110111111100100100111010000011000100212111112222122221121212211111221112212111212121221212121222212221112211111111111111111111111111111111111111111111", "positions_angstrom": [[5.265, 9.789, 6.349], [7.583, 5.78, 9.401], [4.029, 7.539, 9.982], [4.364, 3.748, 6.754], [8.616, 5.209, 10.488], [1.034, 1.25, 13.646], [2.082, 4.79, 7.404], [4.171, 7.804, 8.362], [0.012, 1.104, 7.076], [5.522, 0.25, 13.557], [4.382, 6.175, 8.082], [0.307, 8.926, 6.084], [2.952, 1.602, 7.559], [10.048, 1.848, 13.468], [10.38, 8.308, 11.238], [7.546, 1.804, 13.083], [1.328, 1.683, 18.607], [5.263, 8.869, 7.726], [9.174, 2.737, 11.027], [7.93, 9.856, 14.267], [6.665, 4.502, 8.875], [4.679, 9.43, 13.148], [1.779, 2.918, 9.296], [0.81, 10.486, 6.188], [1.168, 5.608, 12.19], [8.231, 9.89, 6.321], [3.887, 6.032, 10.644], [6.375, 7.079, 11.835], [3.949, 7.989, 17.028], [2.562, 6.034, 11.487], [0.596, 0.721, 8.574], [7.004, 0.647, 14.102], [10.452, 4.328, 16.475], [3.448, 6.298, 5.713], [4.139, 8.991, 5.423], [6.285, 4.412, 13.688], [2.268, 10.302, 11.303], [5.91, 3.389, 11.209], [2.056, 1.378, 8.892], [3.553, 9.772, 12.07], [9.459, 8.185, 9.9], [5.116, 5.882, 11.854], [6.743, 6.925, 10.256], [1.592, 1.004, 12.139], [9.819, 4.132, 10.417], [2.586, 5.237, 16.053], [1.498, 8.148, 5.293], [10.365, 4.466, 8.881], [8.884, 2.635, 12.663], [6.758, 9.815, 5.663], [2.825, 8.132, 7.504], [5.505, 3.672, 9.654], [8.307, 6.558, 8.174], [2.994, 7.885, 5.896], [5.685, 8.414, 12.343], [2.842, 0.468, 9.936], [5.307, 4.208, 12.477], [8.932, 0.849, 6.713], [1.266, 9.098, 10.907], [9.318, 9.075, 5.395], [3.603, 5.219, 6.974], [0.397, 2.699, 6.966], [4.455, 2.186, 7.36], [5.073, 0.924, 6.524], [4.15, 4.602, 9.898], [0.574, 4.355, 11.392], [5.297, 2.321, 8.76], [10.45, 8.149, 7.503], [1.056, 3.74, 8.074], [3.957, 8.784, 14.433], [9.045, 8.014, 8.332], [8.076, 9.159, 7.754], [2.09, 5.69, 26.647], [0.27, 8.321, 21.136], [9.085, 5.69, 26.644], [3.116, 3.698, 14.849], [5.767, 6.627, 22.483], [4.0, 5.786, 22.473], [9.155, 7.815, 19.045], [3.862, 2.344, 22.924], [9.078, 2.88, 26.703], [2.084, 0.439, 26.653], [0.336, 1.731, 26.281], [0.34, 0.478, 24.697], [5.834, 7.174, 17.099], [9.092, 9.569, 25.184], [9.09, 0.441, 26.655], [0.336, 3.204, 24.895], [3.837, 6.98, 26.279], [4.487, 2.897, 15.92], [7.868, 7.599, 21.16], [5.587, 8.13, 26.706], [5.584, 4.648, 19.421], [5.583, 0.439, 26.64], [9.149, 9.289, 20.569], [7.345, 0.472, 24.697], [2.088, 4.317, 25.176], [5.198, 2.721, 19.158], [0.194, 3.202, 21.696], [2.318, 4.274, 23.087], [8.643, 3.511, 21.472], [9.116, 4.698, 23.077], [9.083, 4.315, 25.177], [7.323, 5.726, 24.697], [5.768, 0.82, 19.911], [0.178, 1.282, 22.684], [1.868, 9.487, 23.002], [5.58, 4.32, 25.18], [2.09, 2.882, 26.704], [7.321, 4.816, 20.53], [2.087, 8.132, 26.705], [2.744, 7.464, 19.307], [7.324, 2.038, 21.014], [5.071, 4.016, 23.016], [7.342, 8.45, 24.894], [6.636, 6.521, 18.865], [5.583, 5.688, 26.658], [7.229, 10.035, 20.842], [3.825, 0.47, 24.692], [2.401, 9.805, 20.308], [5.588, 9.561, 25.176], [5.58, 2.88, 26.704], [2.085, 9.924, 17.217], [3.838, 8.446, 24.886], [4.517, 0.576, 18.166], [3.832, 1.73, 26.273], [0.529, 5.088, 22.478], [3.834, 3.194, 24.878], [1.873, 6.594, 22.08], [7.337, 6.979, 26.281], [0.34, 8.45, 24.884], [0.342, 5.727, 24.692], [7.33, 3.2, 24.885], [7.355, 0.68, 22.591], [0.34, 6.984, 26.275], [2.089, 9.568, 25.178], [3.842, 5.723, 24.695], [5.866, 8.352, 21.597], [4.481, 5.558, 17.876], [4.173, 5.051, 20.648], [7.333, 1.733, 26.275], [9.092, 8.13, 26.707], [8.182, 4.126, 15.606], [7.063, 0.935, 18.28], [8.895, 3.78, 17.322], [3.462, 9.399, 18.572], [1.256, 7.028, 17.117], [9.397, 10.292, 18.681], [7.041, 3.62, 17.68], [10.237, 0.709, 20.742], [7.828, 5.408, 14.33], [5.933, 9.623, 23.082], [9.788, 9.028, 14.327], [6.774, 8.82, 17.07], [8.792, 4.185, 13.16], [3.87, 3.815, 12.995], [2.099, 1.635, 22.639], [2.355, 8.936, 15.596], [7.507, 6.606, 12.832], [9.401, 3.143, 19.332], [5.061, 9.294, 19.868], [3.829, 7.949, 21.809], [6.908, 1.131, 15.704], [0.703, 5.954, 15.476], [5.074, 1.248, 21.838], [1.395, 5.14, 13.725], [9.789, 5.586, 20.761], [8.086, 10.275, 16.974], [10.197, 1.487, 18.999], [9.367, 1.907, 17.224], [1.006, 10.29, 14.387], [9.585, 9.098, 12.382], [1.036, 7.799, 14.6], [8.83, 2.082, 23.016], [6.658, 6.282, 15.49], [2.064, 8.511, 21.542], [5.662, 2.033, 17.203], [0.2, 6.856, 11.887], [9.309, 6.465, 14.752], [1.908, 2.223, 14.558], [9.09, 10.018, 22.741], [1.856, 4.885, 18.873], [8.429, 6.382, 19.835], [9.634, 9.317, 16.242], [8.878, 5.367, 18.217], [2.637, 6.141, 18.042]]}, "structure_after_r2SCAN": {"cell_angstrom": [10.5, 10.5, 32.0], "elements": "Si Si O O O Si O Si Si O O Si O O Si O O O O O O Si O O Si Si Si Si O O O Si O O O O Si O Si O O O O O Si O O O Si O O Si O Si O O Si O O O Si O Si O O O O O Si O Si O O O O Hf O Hf O Hf O O Hf O Hf Hf O O Hf O O O Hf O Hf O Hf O O O Hf O Hf O Hf Hf O Hf O O O O O O O O O O O O Hf O O O O Hf Hf O O Hf O O O Hf Hf Hf O Hf O O Hf O O O W Sn O O O O W O Sn O O O O Sn O O O O O Sn O O O Sn W O O O O O O W Sn O O O O O W O O W", "tags": "011011000100011110110110101111011001110111111100100100111010000011000100212111112222122221121212211111221112212111212121221212121222212221112211111111111111111111111111111111111111111111", "positions_angstrom": [[5.265, 9.789, 6.349], [7.584, 5.778, 9.398], [4.054, 7.549, 9.976], [4.364, 3.748, 6.754], [8.618, 5.211, 10.479], [1.052, 1.274, 13.636], [2.082, 4.79, 7.404], [4.171, 7.804, 8.362], [0.012, 1.104, 7.076], [5.572, 0.231, 13.593], [4.382, 6.175, 8.082], [0.307, 8.926, 6.084], [2.952, 1.602, 7.559], [10.078, 1.902, 13.448], [10.421, 8.323, 11.21], [7.572, 1.807, 13.037], [1.495, 1.817, 18.546], [5.263, 8.869, 7.726], [9.191, 2.727, 10.991], [8.005, 9.876, 14.229], [6.665, 4.502, 8.875], [4.704, 9.436, 13.156], [1.788, 2.92, 9.288], [0.81, 10.486, 6.188], [1.188, 5.618, 12.144], [8.231, 9.89, 6.321], [3.921, 6.036, 10.638], [6.406, 7.102, 11.817], [4.131, 8.081, 17.009], [2.584, 6.035, 11.446], [0.596, 0.721, 8.574], [7.066, 0.653, 14.079], [10.586, 4.461, 16.441], [3.448, 6.298, 5.713], [4.139, 8.991, 5.423], [6.324, 4.479, 13.7], [2.3, 10.31, 11.305], [5.954, 3.411, 11.214], [2.056, 1.378, 8.892], [3.608, 9.831, 12.062], [9.483, 8.21, 9.882], [5.148, 5.896, 11.844], [6.75, 6.939, 10.231], [1.593, 1.004, 12.122], [9.821, 4.134, 10.412], [2.704, 5.312, 15.966], [1.498, 8.148, 5.293], [10.365, 4.466, 8.881], [8.906, 2.646, 12.628], [6.758, 9.815, 5.663], [2.825, 8.132, 7.504], [5.52, 3.666, 9.665], [8.307, 6.558, 8.174], [2.994, 7.885, 5.896], [5.701, 8.422, 12.333], [2.852, 0.472, 9.924], [5.36, 4.236, 12.487], [8.932, 0.849, 6.713], [1.327, 9.084, 10.895], [9.318, 9.075, 5.395], [3.603, 5.219, 6.974], [0.397, 2.699, 6.966], [4.455, 2.186, 7.36], [5.073, 0.924, 6.524], [4.174, 4.601, 9.896], [0.59, 4.357, 11.364], [5.297, 2.321, 8.76], [10.45, 8.149, 7.503], [1.056, 3.74, 8.074], [3.956, 8.764, 14.406], [9.045, 8.014, 8.332], [8.076, 9.159, 7.754], [2.244, 5.832, 26.573], [0.423, 8.424, 21.045], [9.24, 5.832, 26.57], [3.182, 3.709, 14.829], [5.904, 6.746, 22.42], [4.141, 5.901, 22.399], [9.264, 7.937, 18.978], [4.017, 2.422, 22.886], [9.233, 3.022, 26.629], [2.238, 0.581, 26.579], [0.491, 1.873, 26.207], [0.495, 0.62, 24.624], [6.0, 7.288, 17.056], [9.246, 9.711, 25.11], [9.244, 0.583, 26.581], [0.49, 3.346, 24.821], [3.992, 7.122, 26.205], [4.603, 2.952, 15.86], [8.035, 7.703, 21.137], [5.741, 8.272, 26.632], [5.719, 4.77, 19.374], [5.737, 0.581, 26.566], [9.315, 9.422, 20.512], [7.499, 0.614, 24.623], [2.242, 4.459, 25.102], [5.37, 2.844, 19.092], [0.339, 3.339, 21.634], [2.458, 4.406, 23.021], [8.793, 3.638, 21.422], [9.265, 4.831, 23.001], [9.237, 4.457, 25.104], [7.478, 5.868, 24.623], [5.933, 0.945, 19.856], [0.332, 1.432, 22.631], [2.032, 9.603, 22.917], [5.735, 4.461, 25.106], [2.244, 3.024, 26.63], [7.471, 4.924, 20.449], [2.242, 8.274, 26.631], [2.868, 7.561, 19.208], [7.507, 2.14, 20.93], [5.197, 4.126, 22.919], [7.496, 8.592, 24.82], [6.738, 6.669, 18.852], [5.737, 5.83, 26.584], [7.388, 10.144, 20.772], [3.98, 0.612, 24.618], [2.552, 9.915, 20.217], [5.742, 9.703, 25.102], [5.734, 3.022, 26.63], [2.263, 10.065, 17.14], [3.993, 8.588, 24.812], [4.677, 0.697, 18.091], [3.987, 1.872, 26.199], [0.681, 5.223, 22.418], [3.989, 3.336, 24.805], [2.023, 6.714, 21.991], [7.491, 7.121, 26.207], [0.495, 8.592, 24.81], [0.496, 5.869, 24.618], [7.484, 3.342, 24.811], [7.512, 0.805, 22.523], [0.494, 7.125, 26.201], [2.243, 9.71, 25.104], [3.996, 5.865, 24.621], [6.012, 8.473, 21.533], [4.631, 5.631, 17.789], [4.292, 5.189, 20.551], [7.487, 1.875, 26.201], [9.247, 8.272, 26.633], [8.353, 4.182, 15.526], [7.235, 1.05, 18.235], [9.032, 3.89, 17.295], [3.627, 9.524, 18.497], [1.506, 7.236, 16.917], [9.579, 10.408, 18.62], [7.181, 3.714, 17.566], [10.401, 0.846, 20.676], [7.918, 5.448, 14.289], [6.081, 9.742, 23.008], [9.839, 9.013, 14.282], [6.93, 8.928, 17.018], [8.803, 4.21, 13.078], [3.918, 3.83, 12.974], [2.262, 1.75, 22.523], [2.363, 8.92, 15.609], [7.567, 6.641, 12.779], [9.571, 3.276, 19.253], [5.224, 9.428, 19.798], [3.978, 8.051, 21.688], [7.029, 1.188, 15.658], [0.807, 6.033, 15.392], [5.262, 1.373, 21.786], [1.429, 5.156, 13.673], [9.939, 5.714, 20.674], [8.25, 10.375, 16.944], [10.367, 1.614, 18.942], [9.534, 2.016, 17.167], [0.997, 10.332, 14.383], [9.634, 9.13, 12.34], [1.114, 7.841, 14.454], [8.979, 2.212, 22.959], [6.788, 6.343, 15.463], [2.215, 8.624, 21.458], [5.814, 2.124, 17.141], [0.213, 6.855, 11.829], [9.392, 6.556, 14.673], [1.962, 2.249, 14.515], [9.259, 10.152, 22.66], [1.947, 5.036, 18.709], [8.558, 6.513, 19.801], [9.727, 9.319, 16.204], [8.958, 5.49, 18.142], [2.826, 6.256, 17.933]]}, "run_times": ["melt and quench of 2 cells with the learned potential PET-MAD, 64 runs (186 atoms): 2,515 to 9,291 s each on 4 vCPUs (AMD EPYC, Intel Xeon).", "r²SCAN relaxation, 127 runs (186 atoms): 167 to 864 s each on 16 vCPUs (AMD EPYC, Intel Xeon).", "HSE06 single point, 4 runs (186 atoms): 613 to 890 s each on 16 vCPUs (AMD EPYC)."]}